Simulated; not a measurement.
{"formula": "TaPtGa", "space_group": "P6_3/mmc", "property": "plasma frequency and Fermi velocity", "method": {"name": "r²SCAN", "program": "The DFT code and BoltzTraP2 26.3.1", "known_error": "In our tests on 28 metals, its plasma frequencies missed the measured ones by 13% in the median and were mostly too high, most of all in the magnets Fe and FeSn, at 1.7 and 2.6 times the measured."}, "notes": ["BoltzTraP2 interpolated the bands from 15600 irreducible k-points. The sums over the Fermi surface are at 300 K, without spin–orbit coupling. The plasma frequency is Drude's, unscreened. All electrons are taken to have one mean free path λ, which isn't calculated. Correlations that make electrons heavier are left out."], "structure": {"cell": {"a": 4.396, "c": 5.637}, "sites": [["Ta", "2a", 0, 0, 0], ["Pt", "2c", "1/3", "2/3", 0.25], ["Ga", "2d", "1/3", "2/3", 0.75]], "relaxed_in": "r²SCAN", "starting_structure": "a calculated one from the Alexandria database"}, "values": {"plasma_frequency_eV": 5.42, "rms_fermi_velocity_1e5_m_per_s": 5.37, "resistivity_times_mean_free_path_1e-16_ohm_m2": 9.43, "lowest_plasma_frequency_eV": 3.96, "highest_plasma_frequency_eV": 7.52, "resistivity_times_mean_free_path_along_best_axis_1e-16_ohm_m2": 4.83, "resistivity_times_mean_free_path_along_worst_axis_1e-16_ohm_m2": 18.0}, "ground_state": {"method": "r²SCAN", "program": "dft", "energy_above_hull_meV_per_atom": 131, "magnetic_order": "none"}, "notes_on_the_results": {"notes": ["The plasma frequency is 3.96 eV in the ab plane and 7.52 along c, with a root mean square of 5.42. On their own k-mesh, these sums have 0.61 states per eV and atom at the Fermi level.", "The resistivity times λ is 18.0 × 10⁻¹⁶ Ω m² in the ab plane and 4.83 along c, with a harmonic mean of 9.43.", "The remaining notes are on the crystal's structure and ground state.", "The crystal lies 131 meV per atom above another structure of this formula, one from OQMD in space group F-43m."]}, "run_times": {"this_property": ["r²SCAN single point with band energies, 8 runs (6 atoms, 567 k-points): from 14 s (bands at 80 k-points) to 75 s (bands at 320 k-points) on 4 vCPUs (Intel Xeon), summing to 3.6 min.", "r²SCAN single point with band energies, 16 runs (6 atoms, 567 k-points): from 5 s (bands at 432 k-points) to 32 s (bands at 1,950 k-points) on 16 vCPUs, summing to 4.7 min.", "BoltzTraP2, band interpolation and Boltzmann transport, 5 runs (6 atoms): from 8 s (9 bands, 432 irreducible k-points) to 94 s (8 bands, 2,737 irreducible k-points) on 4 vCPUs (AMD EPYC), summing to 2.4 min.", "BoltzTraP2, band interpolation and Boltzmann transport, 2 runs (6 atoms, 8 bands): 5.8 min (7,680 irreducible k-points) and 28 min (15,600 irreducible k-points) on 32 vCPUs (AMD EPYC).", "Together these used 20 vCPU-hours."]}}